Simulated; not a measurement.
{"material": "amorphous SiO₂/largely crystalline HfO₂ with an oxide layer of 50% Mo and 50% Yb", "family": "dipole layers between amorphous silica and largely crystalline hafnia", "design": {"dopant": "Yb", "codopant": "Mo", "share": 50}, "added_cations_1e14_per_cm2": {"Mo": 3.63, "Yb": 3.63}, "method": "Learned potentials made this structure. NEP89 quenched the two films, and PET-MAD relaxed them, and then, with every mass set to 25 u, melted the middle of the stack at 5000 K, held it at 3200 K for 4.5 ps, cooled it to 1400 K in 9 ps and then to 100 K, and relaxed it. r²SCAN in VASP at 420 eV (PAW, Γ point, dipole correction) then relaxed it for up to 12 steps, towards 0.12 eV/Å. Atoms tagged 0 stayed where the potentials put them, and those tagged 2 moved as one body. A threshold shift is the vacuum step of a blank, which is the same stack with a layer of HfO₂, less this stack's. The learned potential is poor for open 4f shells, so it melted Lu in place of Yb, and only the DFT relaxation tells the two apart. There Yb is trivalent, with its 4f electrons held in the core, so their levels are left out of the gap. Our DFT code has no PAW file of Eu, Gd or Yb with 4f in the core, so VASP calculated these cells. The undoped ones are our DFT code's.", "check_against_measurements": "This method missed its check: for six elements, differences between mean shifts were 0.32 V off, where 0.25 was allowed and predicting no change gives 0.44. That supports a large change's direction, and not its size. The other quantities are unchecked. No measured shift was compared for Mo. No measured shift was compared for Yb.", "limits": "There is no silicon channel, gate metal or fixed charge, and the layer was put at the interface by hand. The potentials have no explicit long-range electrostatics. PET-MAD's energies favour large dipoles more than r²SCAN's do, so it probably exaggerates differences between layers. The slab's free faces can set its gap. The melt's height is fixed by an assumed volume for each oxide, which the added thickness mostly repeats.", "note": "This is one small glass. Its step scatters from glass to glass by 0.6 to 1.2 V, depending on the layer, so only the mean of many is a prediction. A state's shares are of its weight inside VASP's PAW spheres, and another division would give other shares.", "zero_of_the_shifts": "The blank only adds HfO₂ to HfO₂, which should shift nothing, yet its vacuum step lies 0.26 ± 0.05 V from that of the stack with no layer, for an unknown cause. So the zero of these shifts is unsure by about that much, and those from the blank were mostly more negative than the measured ones. This layer's mean shift is negative from the blank and positive from the stack with no layer, so the calculation doesn't show which way it moves a threshold.", "threshold_shift_of_all_cells_V": {"mean": -0.118, "standard_error": 0.078, "cells": 128, "mean_from_the_stack_with_no_layer": 0.147}, "r2SCAN": {"vacuum_step_hafnia_less_silica_eV": -0.583, "slab_gap_eV": 2.588, "highest_filled_state_shares": {"O": 0.95, "Si": 0.0, "Hf": 0.05, "Mo": 0.0, "Yb": 0.0}, "lowest_empty_state_shares": {"O": 0.25, "Si": 0.0, "Hf": 0.05, "Mo": 0.68, "Yb": 0.02}, "threshold_shift_V": -0.966, "largest_force_left_eV_per_angstrom": 0.113, "dopants": {"Mo": {"effective_coordination_number": 3.92, "oxygen_bond_angstrom": 1.764, "share_of_its_oxygens_on_Si": 0.19, "share_of_its_oxygens_on_Hf": 0.44}, "Yb": {"effective_coordination_number": 4.72, "oxygen_bond_angstrom": 2.187, "share_of_its_oxygens_on_Si": 0.59, "share_of_its_oxygens_on_Hf": 0.18}}, "Si_O_Si_bridges": 41, "oxygens_on_one_Si": 14, "O_O_bonds": 0}, "structure_from_the_learned_potentials": {"cell_angstrom": [10.5, 10.5, 30.0], "elements": "O O Si O O O O O O O Si O O O Si Si O O Si Si O O Si Si O O Si O Si Si O Si Si Si Si Si O Si Si O Si O Si O O O O O Si O O O O O O Si O O O O O O O Si O O Si O O O O O Hf O O Hf O O O O O Hf Hf Hf O Hf O O O O Hf O O O Hf O O Hf Hf O O O O O O O Hf O O O Hf Hf Hf O O O O O O O O Hf O O O Hf Hf Hf O Hf O Hf O O Hf O O O O Hf Hf Hf O O Mo Mo O O O O Mo Yb O O O Yb O O Yb O O O O O O O O Mo Yb O", "tags": "01011101001011010000100101111100011100000000010100001111011111011111100021121221221111222221221111221121121221112112212122112112122221121122122111111111111111111111111111", "positions_angstrom": [[8.918, 8.432, 8.37], [4.711, 6.338, 10.023], [9.775, 1.052, 7.137], [9.574, 8.555, 10.878], [10.346, 6.154, 11.817], [8.059, 10.332, 10.005], [4.837, 8.443, 7.968], [2.476, 6.454, 11.4], [6.283, 1.078, 8.584], [0.777, 1.049, 6.549], [3.817, 1.099, 16.169], [5.702, 6.305, 5.54], [0.714, 0.195, 10.869], [3.949, 4.352, 11.95], [7.134, 6.383, 6.412], [0.009, 9.529, 11.728], [3.78, 4.45, 5.285], [2.109, 9.531, 5.424], [1.842, 8.138, 6.266], [5.511, 2.351, 7.938], [6.991, 7.983, 10.3], [2.535, 3.349, 7.239], [4.111, 5.93, 5.936], [8.65, 3.398, 10.401], [6.579, 3.515, 7.716], [1.196, 8.528, 12.307], [0.373, 1.474, 9.961], [1.224, 3.642, 13.435], [1.195, 6.875, 12.258], [8.321, 8.744, 9.847], [4.159, 5.885, 7.56], [8.142, 3.76, 7.438], [2.794, 3.078, 8.808], [0.011, 0.631, 14.146], [10.334, 3.609, 14.193], [8.917, 5.634, 12.439], [8.94, 2.442, 6.837], [2.239, 0.499, 6.122], [9.228, 8.556, 6.78], [8.087, 7.658, 6.01], [5.133, 6.892, 8.403], [8.111, 5.044, 6.413], [3.501, 2.99, 5.974], [4.367, 2.756, 9.007], [4.866, 2.257, 6.464], [10.072, 2.659, 10.734], [2.849, 6.98, 5.617], [3.389, 2.548, 15.433], [3.508, 9.333, 8.298], [3.264, 0.193, 7.404], [6.653, 6.576, 7.954], [2.259, 8.384, 7.835], [5.751, 0.419, 11.039], [9.245, 4.69, 13.727], [9.778, 2.077, 14.302], [4.314, 10.25, 11.239], [0.204, 7.961, 6.322], [2.628, 4.494, 9.619], [7.466, 2.322, 10.557], [1.39, 6.939, 16.865], [4.699, 1.72, 17.437], [9.783, 10.271, 12.964], [8.663, 4.085, 8.949], [6.902, 0.908, 10.062], [3.597, 9.79, 9.841], [8.289, 4.598, 11.376], [3.466, 5.304, 10.749], [1.798, 2.004, 9.435], [4.5, 0.281, 14.978], [9.102, 10.183, 6.528], [2.8, 1.732, 5.192], [9.939, 0.973, 8.756], [10.34, 8.021, 24.382], [5.106, 10.386, 21.187], [6.762, 2.492, 19.164], [6.84, 2.773, 24.384], [1.569, 4.763, 20.928], [1.593, 4.066, 24.756], [3.34, 1.298, 22.994], [4.202, 4.525, 18.964], [10.338, 9.273, 22.798], [3.34, 2.772, 24.382], [5.161, 6.397, 19.441], [10.418, 9.385, 20.655], [7.367, 9.578, 15.576], [6.824, 9.051, 20.649], [8.59, 1.628, 24.808], [3.34, 6.549, 22.996], [6.841, 6.548, 22.996], [8.588, 9.316, 24.756], [8.59, 5.436, 23.283], [8.642, 2.793, 20.903], [10.341, 6.55, 22.992], [1.589, 1.626, 24.806], [1.873, 0.428, 18.686], [0.977, 1.922, 17.286], [1.016, 8.955, 18.781], [10.063, 4.295, 20.653], [3.34, 8.022, 24.383], [5.089, 1.626, 24.808], [1.726, 10.346, 21.112], [5.816, 6.798, 14.355], [10.339, 1.299, 22.996], [3.235, 5.195, 15.486], [8.773, 8.082, 20.275], [5.09, 6.876, 24.808], [8.304, 6.81, 18.723], [6.839, 9.272, 22.8], [10.339, 4.023, 22.802], [5.125, 7.844, 20.964], [6.807, 3.867, 20.657], [8.432, 1.304, 19.494], [6.841, 8.021, 24.383], [6.968, 5.288, 19.148], [8.512, 5.335, 21.198], [5.086, 4.067, 24.757], [8.586, 4.068, 24.758], [6.792, 0.001, 19.268], [6.84, 1.299, 22.996], [8.557, 10.469, 21.144], [8.592, 6.876, 24.808], [5.09, 0.186, 23.283], [9.011, 8.518, 17.601], [10.21, 10.204, 15.479], [3.34, 4.022, 22.798], [3.408, 3.733, 20.619], [5.075, 1.171, 19.501], [1.588, 0.186, 23.281], [5.082, 2.612, 20.965], [5.09, 5.436, 23.284], [5.089, 9.316, 24.756], [8.588, 0.187, 23.283], [6.839, 4.021, 22.8], [3.311, 7.214, 19.271], [3.335, 8.862, 20.759], [1.588, 9.317, 24.754], [7.866, 6.406, 16.61], [2.86, 2.075, 19.586], [3.34, 9.271, 22.799], [10.34, 2.772, 24.384], [1.365, 7.017, 19.068], [1.589, 5.436, 23.284], [1.588, 6.876, 24.808], [3.298, 8.006, 15.056], [8.716, 9.901, 16.533], [0.461, 3.541, 17.438], [6.091, 4.282, 15.715], [1.588, 0.754, 13.934], [10.455, 4.126, 15.799], [3.658, 10.06, 19.178], [6.286, 6.034, 15.86], [3.043, 2.709, 13.258], [4.519, 8.924, 12.198], [10.372, 0.589, 19.407], [2.623, 0.216, 16.817], [4.321, 3.867, 16.946], [3.46, 0.796, 12.139], [1.371, 7.764, 20.928], [5.997, 7.275, 11.963], [10.152, 5.857, 19.095], [1.843, 4.462, 17.918], [5.112, 5.189, 21.161], [8.487, 0.94, 17.39], [6.57, 7.823, 18.954], [1.277, 6.525, 13.879], [9.765, 3.308, 18.769], [7.862, 6.765, 12.724], [2.288, 6.645, 15.39], [3.188, 9.8, 13.79], [5.063, 6.291, 17.147]]}, "structure_after_r2SCAN": {"cell_angstrom": [10.5, 10.5, 30.0], "elements": "O O Si O O O O O O O Si O O O Si Si O O Si Si O O Si Si O O Si O Si Si O Si Si Si Si Si O Si Si O Si O Si O O O O O Si O O O O O O Si O O O O O O O Si O O Si O O O O O Hf O O Hf O O O O O Hf Hf Hf O Hf O O O O Hf O O O Hf O O Hf Hf O O O O O O O Hf O O O Hf Hf Hf O O O O O O O O Hf O O O Hf Hf Hf O Hf O Hf O O Hf O O O O Hf Hf Hf O O Mo Mo O O O O Mo Yb O O O Yb O O Yb O O O O O O O O Mo Yb O", "tags": "01011101001011010000100101111100011100000000010100001111011111011111100021121221221111222221221111221121121221112112212122112112122221121122122111111111111111111111111111", "positions_angstrom": [[8.918, 8.432, 8.37], [4.719, 6.349, 10.001], [9.775, 1.052, 7.137], [9.602, 8.583, 10.894], [10.392, 6.179, 11.786], [8.076, 10.336, 9.998], [4.837, 8.443, 7.968], [2.525, 6.439, 11.423], [6.283, 1.078, 8.584], [0.777, 1.049, 6.549], [3.951, 1.309, 16.158], [5.702, 6.305, 5.54], [0.749, 0.2, 10.846], [4.06, 4.368, 11.92], [7.134, 6.383, 6.412], [0.068, 9.542, 11.729], [3.78, 4.45, 5.285], [2.109, 9.531, 5.424], [1.842, 8.138, 6.266], [5.511, 2.351, 7.938], [7.036, 7.975, 10.341], [2.535, 3.349, 7.239], [4.111, 5.93, 5.936], [8.652, 3.406, 10.407], [6.579, 3.515, 7.716], [1.254, 8.536, 12.278], [0.376, 1.48, 9.958], [1.36, 3.66, 13.331], [1.24, 6.887, 12.26], [8.351, 8.749, 9.861], [4.159, 5.885, 7.56], [8.142, 3.76, 7.438], [2.794, 3.078, 8.808], [0.13, 0.683, 14.145], [10.49, 3.651, 14.134], [8.977, 5.639, 12.423], [8.94, 2.442, 6.837], [2.239, 0.499, 6.122], [9.228, 8.556, 6.78], [8.087, 7.658, 6.01], [5.133, 6.892, 8.403], [8.111, 5.044, 6.413], [3.501, 2.99, 5.974], [4.367, 2.756, 9.007], [4.866, 2.257, 6.464], [10.073, 2.66, 10.738], [2.849, 6.98, 5.617], [3.453, 2.748, 15.459], [3.508, 9.333, 8.298], [3.264, 0.193, 7.404], [6.653, 6.576, 7.954], [2.259, 8.384, 7.835], [5.77, 0.391, 11.019], [9.355, 4.677, 13.673], [9.91, 2.132, 14.296], [4.325, 10.245, 11.222], [0.204, 7.961, 6.322], [2.642, 4.492, 9.631], [7.468, 2.326, 10.56], [1.389, 6.962, 16.914], [4.864, 1.929, 17.399], [9.892, 10.312, 12.975], [8.663, 4.085, 8.949], [6.916, 0.907, 10.056], [3.591, 9.775, 9.841], [8.305, 4.624, 11.364], [3.508, 5.309, 10.74], [1.793, 2.01, 9.416], [4.602, 0.555, 14.89], [9.102, 10.183, 6.528], [2.8, 1.732, 5.192], [9.939, 0.973, 8.756], [10.49, 8.222, 24.323], [5.276, 10.601, 21.144], [6.91, 2.676, 19.14], [6.99, 2.974, 24.325], [1.728, 4.984, 20.853], [1.743, 4.268, 24.697], [3.49, 1.499, 22.936], [4.349, 4.746, 18.938], [10.488, 9.474, 22.739], [3.49, 2.973, 24.323], [5.3, 6.605, 19.428], [10.546, 9.577, 20.623], [7.464, 9.703, 15.622], [6.962, 9.259, 20.617], [8.74, 1.828, 24.75], [3.49, 6.75, 22.938], [6.991, 6.749, 22.937], [8.738, 9.517, 24.697], [8.74, 5.637, 23.224], [8.799, 2.998, 20.828], [10.491, 6.752, 22.934], [1.739, 1.826, 24.748], [2.015, 0.599, 18.696], [1.03, 1.948, 17.227], [1.172, 9.128, 18.779], [10.212, 4.494, 20.596], [3.49, 8.223, 24.324], [5.24, 1.827, 24.749], [1.869, 10.545, 21.053], [5.858, 7.104, 14.362], [10.489, 1.5, 22.937], [3.358, 5.39, 15.47], [8.905, 8.282, 20.28], [5.24, 7.077, 24.749], [8.444, 6.989, 18.746], [6.989, 9.472, 22.741], [10.489, 4.224, 22.743], [5.26, 8.058, 20.938], [6.951, 4.058, 20.614], [8.577, 1.496, 19.456], [6.991, 8.222, 24.324], [7.097, 5.48, 19.135], [8.663, 5.522, 21.145], [5.236, 4.268, 24.698], [8.736, 4.269, 24.699], [6.94, 0.192, 19.224], [6.99, 1.5, 22.937], [8.695, 10.674, 21.102], [8.742, 7.076, 24.75], [5.24, 0.387, 23.224], [9.142, 8.7, 17.656], [10.324, 10.276, 15.481], [3.49, 4.223, 22.739], [3.556, 3.931, 20.573], [5.226, 1.365, 19.468], [1.739, 0.387, 23.222], [5.222, 2.819, 20.906], [5.24, 5.637, 23.225], [5.239, 9.517, 24.698], [8.738, 0.388, 23.224], [6.99, 4.222, 22.741], [3.446, 7.406, 19.263], [3.471, 9.045, 20.726], [1.738, 9.518, 24.695], [7.954, 6.621, 16.624], [3.004, 2.274, 19.537], [3.49, 9.472, 22.74], [10.49, 2.973, 24.325], [1.507, 7.193, 19.106], [1.739, 5.638, 23.225], [1.739, 7.077, 24.749], [3.228, 8.176, 15.153], [8.832, 10.05, 16.553], [0.635, 3.605, 17.353], [6.156, 4.549, 15.676], [1.71, 0.815, 13.945], [10.705, 4.23, 15.698], [3.808, 10.253, 19.172], [6.369, 6.299, 15.857], [3.184, 2.718, 13.255], [4.537, 8.938, 12.205], [10.509, 0.771, 19.391], [2.815, 0.387, 16.83], [4.418, 4.073, 16.936], [3.498, 0.816, 12.104], [1.513, 7.974, 20.93], [6.053, 7.288, 12.027], [10.292, 6.063, 19.115], [2.062, 4.453, 17.839], [5.256, 5.384, 21.122], [8.634, 1.118, 17.373], [6.727, 8.007, 18.965], [1.3, 6.565, 13.888], [9.933, 3.516, 18.696], [7.924, 6.757, 12.776], [2.282, 6.748, 15.418], [3.321, 9.888, 13.838], [5.177, 6.57, 17.157]]}, "run_times": ["melt and quench of 2 cells with the learned potential PET-MAD, 64 runs (170 atoms): 2,215 to 4,688 s each on 4 vCPUs (AMD EPYC, Intel Xeon).", "r²SCAN relaxation in VASP, 128 runs (170 atoms): 1,305 to 7,396 s each on 16 vCPUs (AMD EPYC, Intel Xeon).", "HSE06 single point in VASP, 4 runs (170 atoms): 1,923 to 3,424 s each on 16 vCPUs (AMD EPYC, Intel Xeon)."]}